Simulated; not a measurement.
{"formula": "Ag3MgF7", "space_group": "C2/m", "property": "band gap and magnetic moments under pressure", "method": {"name": "r²SCAN, from cells of slightly less and more volume with the shape and atoms relaxed, at 0 K", "program": "dft", "known_error": "In our tests of r²SCAN on nine mostly stiff crystals without moments, the gap's dE/d ln V was on average 1.0 eV from the measured one and its dE/dP 7 meV per GPa, though a soft crystal's error per GPa can be many times that, and those tests say nothing of a magnet's slopes."}, "notes": ["The remaining notes are on the crystal's structure and ground state.", "r²SCAN can choose the wrong magnetic order, or give one to a crystal that really has none."], "caution": "The crystal's structure or ground state is in some doubt; see the notes after the results.", "values": {"gap_slope_with_pressure_meV_per_GPa": null, "gap_slope_with_log_volume_eV": null, "least_direct_gap_slope_with_log_volume_eV": null, "log_moment_slope_with_log_volume": null, "hydrostatic_bulk_modulus_GPa": null}, "structure": {"cell": {"a": 7.498, "b": 7.769, "c": 5.498, "beta": 113.63}, "sites": [["Ag", "2a", 0, 0, 0], ["Ag", "4h", 0, 0.2765, 0.5], ["Mg", "2b", 0, 0.5, 0], ["F", "2c", 0, 0, 0.5], ["F", "4i", 0.3342, 0, 0.2029], ["F", "8j", 0.1381, 0.3042, 0.2402]], "relaxed_in": "r²SCAN", "starting_structure": "a calculated one from the Alexandria database"}, "ground_state": {"method": "r²SCAN", "program": "dft", "energy_above_hull_meV_per_atom": 74, "band_gap_eV": 0.34, "magnetic_order": "antiferromagnetic"}, "notes_on_the_results": {"notes": ["Under pressure the structure rearranges, with atoms moving by up to 0.08 Å, so the numbers that follow may be far off, and don't count as results. With 1% less and more volume (steps of 0.01 in ln V), and the shape and atoms relaxed, in the same magnetic order, the pressure changes by +0.57 and −0.51 GPa, which is a bulk modulus of 54.2 GPa. Each 1% of volume changes a by 0.69%, b by −0.12% and c by 0.70%, and the angles too. The r²SCAN gap changes by −2 meV when squeezed and by −3 meV when stretched. Those make no single slope, as the top of the valence bands moves to another k-point when stretched. The squeezed side alone gives a dE/d ln V of 0.21 eV and the stretched side −0.31, and neither counts as a result. The least direct gap changes by 0 meV when squeezed and by −3 meV when stretched, so its dE/d ln V is −0.17 eV and its dE/dP is 3.2 meV per GPa. The integral of the spin density's size, which is 0.15 μB per atom, changes by +0.15% when squeezed and by −0.02% when stretched, so d ln m/d ln V is −0.08.", "The remaining notes are on the crystal's structure and ground state.", "The crystal's relaxation began in space group Cm with 11 atoms in the primitive cell, and ended within 0.03 Å of the higher symmetry of space group C2/m.", "Started from a learned potential's guess instead, DFT relaxes the crystal into another form, with space group P-1 and 13.52 Å³ per atom, which is 5 meV per atom lower, and which the energy above the hull doesn't count.", "Without a U, the gap in r²SCAN of a compound with moments on an open d shell can be several times too narrow."]}, "run_times": {"this_property": ["r²SCAN relaxation in a fixed cell, 9 runs (11 atoms, 245 k-points, spin-polarised): from 33 s (1 step) to 1.8 min (10 steps) on 16 vCPUs (AMD EPYC), summing to 9.2 min.", "r²SCAN single point with band energies, 3 runs (11 atoms, 245 k-points, bands at 131 k-points, spin-polarised): 28 to 33 s each on 16 vCPUs (AMD EPYC), summing to 93 s.", "Together these used 2.9 vCPU-hours."]}}